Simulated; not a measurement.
{"formula": "Ba3Yb2MoO9", "space_group": "P-3m1", "property": "refractive index and optical absorption", "method": {"name": "r²SCAN by independent particles, moved to HSE06's gap, without excitons, local fields, phonons or spin–orbit coupling", "program": "dft", "known_error": "We have no test on compounds of ytterbium, and in our tests on 54 other crystals with direct gaps over 1.2 eV, it missed the refractive index measured below the gap by 3% on average."}, "notes": ["Spin–orbit coupling, which is left out, splits a partly filled f shell, and may change the gap and this spectrum markedly.", "The onsets share the error of HSE06's gap. We have no test on such magnets, and in our tests on 44 magnetic insulators of 3d metals HSE06 missed the measured gap by 0.7 eV on average.", "The remaining notes are on the crystal's structure and ground state.", "r²SCAN binds trivalent Yb too weakly, by about 0.6 eV for each Yb atom beyond its usual error, and divalent YbCl₂ by 0.4, in our tests against measurement. It also puts Yb's filled 4f levels too high, which narrows the gap of a compound of divalent Yb or closes it.", "Beside the open 4f shell of trivalent Ce, Eu or Yb, the gap in r²SCAN usually opens at the 4f levels, and was 4 to 8 times too narrow in our tests on five oxides.", "With spin–orbit coupling a gap in r²SCAN is usually too narrow, so it needn't be nearer the real one than the gap without.", "r²SCAN can choose the wrong magnetic order, or give one to a crystal that really has none."], "caution": "Some of these results are doubtful; see the notes after them.", "values": {"refractive_index_at_long_wavelengths": 2.07, "electronic_permittivity": 4.28, "refractive_index_at_589_nm": 2.13, "birefringence_at_long_wavelengths": 0.005, "birefringence_at_589_nm": 0.008, "abbe_number": 22, "onset_of_direct_absorption_at_1_per_μm_eV": 3.08, "onset_above_band_gap_eV": 0.01, "onset_of_direct_absorption_at_10_per_μm_eV": 3.99, "direct_absorption_at_589_nm_per_μm": 0, "efficiency_of_an_ideal_solar_cell_0.5_μm_thick_by_direct_absorption_percent": 3.0}, "structure": {"cell": {"a": 5.968, "c": 7.312}, "sites": [["Ba", "1a", 0, 0, 0], ["Ba", "2d", "1/3", "2/3", 0.3193], ["Yb", "2d", "1/3", "2/3", 0.8314], ["Mo", "1b", 0, 0, 0.5], ["O", "3e", 0.5, 0, 0], ["O", "6i", 0.1531, 0.8469, 0.6503]], "relaxed_in": "r²SCAN", "starting_structure": "a guess, made by putting other elements into another crystal's structure, and relaxing or resizing it with learned potentials"}, "ground_state": {"method": "r²SCAN", "program": "dft", "energy_above_hull_meV_per_atom": 0, "magnetic_order": "antiferromagnetic", "kind_of_order_is_decided_in_this_method": false}, "notes_on_the_results": {"notes": ["The shift to HSE06's gap, of 2.22 eV, is probably set by d or f levels. It would then be false for the other transitions, and this spectrum far from the real one.", "Every transition is moved up by 2.22 eV, which makes the least direct gap 3.06 eV, as in HSE06. That is also its band gap.", "The transition across r²SCAN's least direct gap is forbidden or nearly so: its Kane energy 2|p|²/m is under 0.01 eV. The first transition at that point whose mean Kane energy is 1 eV or more lies 2.98 eV higher.", "Some polarisation reaches 1 per μm at 3.06 eV, and at 3.21 eV all of them do, a spread of 0.15 eV. By axis, it is first reached at 3.07 eV across c and 3.19 eV along c.", "Up to 10 eV, the mean ε₂, smoothed by 0.1 eV, has peaks of 0.44 at 3.3 eV, 1.1 at 4.1 eV and 6.0 at 6.5 eV.", "Sunlight (AM1.5G) offers 1.5 mA/cm² above the band gap of 3.06 eV, of which a film 500 nm thick on a mirror, with no reflection at its front, absorbs 1.2. With only the radiative loss of a perfect absorber with that gap, a film's efficiency would be 3.0%. That is as uncertain as the absorption near the edge.", "The shift exceeds the gap that it corrects, so the strength of the absorption near the edge is uncertain. Where that absorption is strong, the index is uncertain too, even at long wavelengths. In a magnet one shift for all transitions is crude, and those within an ion's own shell, which colour many such crystals, are missing. Its magnetic order, with its orbitals, has less symmetry than the given structure, and so adds to any difference between polarisations. Domains, or warmth, would average that part out. r²SCAN misplaces the f levels of Yb, so the transitions from or to them are unreliable.", "The order of its spins splits polarisations that the given structure makes alike, so the spread of the onsets is unsure, and the birefringence may owe something to that order.", "The remaining notes are on the crystal's structure and ground state.", "The magnetic order is undecided, since the lowest states are too close to rank with confidence.", "The gap depends on the order: in r²SCAN and on the same k-points, another state, with a net moment of 2.0 μB per formula unit, has a gap that is 0.13 eV narrower.", "In its magnetic order, a distortion shifts atoms by up to 0.05 Å, which is averaged out in the structure that is given.", "The ground state's band edges weren't searched for again with spin–orbit coupling, so its gap with that may be too wide."]}, "run_times": {"this_property": ["HSE06 single point with band energies (60 atoms, 9 k-points, bands at 1 k-point, spin-polarised): 63 min on 32 vCPUs (Intel Xeon).", "r²SCAN single point with independent-particle optics, with its SCF unconverged, 2 runs (60 atoms, 72 k-points, spin-polarised): 57 min (307 empty bands) and 73 min (1 k-point for the optics, 197 empty bands) on 16 vCPUs (Intel Xeon).", "r²SCAN single point with independent-particle optics (60 atoms, 72 k-points, 307 empty bands, k·p interpolation between the k-points, spin-polarised): 3.5 h on 32 vCPUs (Intel Xeon).", "r²SCAN single point with independent-particle optics (60 atoms, 72 k-points, 1 k-point for the optics, 197 empty bands, spin-polarised): 57 min on 16 vCPUs (AMD EPYC).", "Together these used 195 vCPU-hours."]}}